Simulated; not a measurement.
{"formula": "Fr2CrSe2", "space_group": "Ibam", "property": "electric field gradients and quadrupole couplings", "method": {"name": "r²SCAN+rVV10", "program": "dft", "known_error": "In our tests on 74 crystals, none a known magnet or with a U, 83 quadrupole couplings lay typically 10% from the measured ones, but small ones can be far off, and in four salts with nearly degenerate d orbitals Fe's Mössbauer splittings were mostly 1.6 to 3 times too large."}, "notes": ["The gradients are for atoms at rest. Vzz is the tensor's principal value of largest size. A coupling is the size of eQVzz/h, for the isotope's tabulated quadrupole moment Q (Stone, IAEA, INDC(NDS)-0833, 2021).", "We haven't compared a gradient at Fr with measurement, so the known error doesn't cover it.", "The gradients are those of the magnetic state, whose order, uneven filling of the orbitals or slight distortion can give a site a gradient or an asymmetry that the structure's symmetry forbids. Where it makes a site's atoms differ, the largest is given. An NQR line leaves out the hyperfine field of that order, which would split it.", "The values leave out spin–orbit coupling.", "The remaining notes are on the crystal's structure and ground state.", "Nearly all the compounds of Fr from which the hull is built are copies of like elements' compounds, so a missing competing phase is likelier than usual.", "Without a U, the gap in r²SCAN+rVV10 of a compound with moments on an open d shell can be several times too narrow.", "r²SCAN+rVV10 can choose the wrong magnetic order, or give one to a crystal that really has none."], "structure": {"cell": {"a": 7.405, "b": 14.822, "c": 6.746}, "sites": [["Fr", "8j", 0.1567, 0.3532, 0], ["Cr", "4a", 0, 0, 0.25], ["Se", "8j", 0.1484, 0.1039, 0]], "relaxed_in": "r²SCAN+rVV10", "starting_structure": "a guess, made by putting other elements into another crystal's structure, with its cell estimated from like compounds, by learned potentials and a fit to DFT's volumes"}, "values": {"sites": {"Fr": {"Vzz_1e21_V_per_m2": -11.5, "asymmetry": 0.78}, "Cr": {"Vzz_1e21_V_per_m2": -4.11, "asymmetry": 0.18, "Vzz_axis": "along a", "isotope": "53Cr", "quadrupole_coupling_size_MHz": 14.9, "highest_NQR_line_MHz": 7.5}, "Se": {"Vzz_1e21_V_per_m2": -6.01, "asymmetry": 0.75}}}, "ground_state": {"method": "r²SCAN+rVV10", "program": "dft", "energy_above_hull_meV_per_atom": 9, "magnetic_order": "antiferromagnetic"}, "notes_on_the_results": {"notes": ["By Löwdin's projections, Cr's d orbitals hold 4.82 electrons, and dxy + dx²−y² − (dxz + dyz)/2 − dz² is −0.49, with z along the axis of Vzz. These counts move charge from anions to cations, so they compare only between sites with like neighbours, and to about 0.03 electron. A positive imbalance makes Vzz more positive, but uneven p orbitals, which aren't counted, often outweigh it."]}, "run_times": {"this_property": ["r²SCAN+rVV10 single point with electric field gradients (10 atoms, 120 k-points, spin-polarised): 43 s on 16 vCPUs (Intel Xeon).", "r²SCAN+rVV10 single point (10 atoms, 120 k-points, spin-polarised): 68 s on 16 vCPUs (Intel Xeon).", "Together these used 30 vCPU-minutes."]}}